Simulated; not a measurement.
{"fragment": "HI", "formula": "HI", "face": "Al₃Ta(110)", "about": "Part of a network of reactions for the thermal atomic layer deposition of Al3Ta on itself. The slab was cut from the crystal at rev-vdW-DF2's lattice (a = 3.846, c = 8.550 Å), and is 8.1 Å thick, with its lowest 57% of atoms held and Al outermost. In rev-vdW-DF2 it had the lowest surface energy of 23 endings of 9 low-index faces that aren't polar, each in its smallest cell, at chemical potentials midway between those of the film's equilibria with its two neighbouring solids. In rev-vdW-DF2's tests of this slab with Cl, CO and an adatom, a finer k-mesh than the energies' moved an energy of adsorption by up to 0.01 eV (0.7%), a wider cell (where the site was the same) by 0.01 eV (0.6%), and more held layers by 0.04 eV (2.3%), where the percentages are of those energies' mean size.", "method": "Plane-wave PAW DFT. rev-vdW-DF2 made the structures and vibrations, from starts that learned potentials proposed, and r²SCAN+rVV10, optB88-vdW and RPBE are single points on those structures. optB88-vdW is close kin to rev-vdW-DF2, so their agreement shows little, and RPBE has no dispersion, so it binds large fragments too weakly. A star marks what is adsorbed. Each fragment is alone in its cell on a clean face, where a film that grows is crowded and rough. Energies are electronic, with no zero-point energy unless they say so. The slab is Al66Ta18, with its lowest 48 atoms held, in a cell of 1.40 nm² by 25 Å, with a dipole correction. Its k-mesh is 2×2 shifted for structures and 3×3 for energies, which are extrapolated from a Gaussian smearing of 0.2 eV. Each energy had a search for lower electronic states. rev-vdW-DF2's also tested for a magnet, and the other methods have spin only where it found one. Free molecules and solids were relaxed in rev-vdW-DF2 too, in cells and meshes of their own, and each method has one cutoff for them and the slab. Atoms count as bonded within 1.22 times the sum of their covalent radii plus 0.1 Å, and hollows of different stacking aren't told apart. Wavenumbers are with the slab held still, so by the reduced mass the stretch of a bond to one of its atoms is too low, by up to about half where that atom is much the lighter.", "search": "The learned potential PET-MAD relaxed 32 starts, which were made by docking it at random sites. It then tried 16 changes to the lowest. Another learned potential relaxed 48 more starts. DFT relaxed 5 of the proposed structures.", "known_errors": ["Against 9 binding energies of H, O and small molecules on Ru, Rh and Ir, derived from measurements, the mean absolute error was 0.33 eV (29% of the mean size) in rev-vdW-DF2, 0.49 (43%) in r²SCAN+rVV10, 0.33 (29%) in optB88-vdW and 0.29 (25%) in RPBE. In rev-vdW-DF2, all of them were too strong. RPBE's error is mostly that of NH₃ and two alkanes, which it binds too weakly or not at all. In rev-vdW-DF2, 7 differences between them of over 0.2 eV (0.61 on average) were 25% off, and 100% had the right sign. So rev-vdW-DF2 missed our pass mark (0.2 eV and 25%, with differences under 50% off and 85% right in sign). Trends between faces are barely tested. No measured case had a halogen, a precursor or a large ligand, or was on Mo or a compound.", "A random 75 early fragments were searched again, about three times as hard and from another seed. In rev-vdW-DF2 that found a state over 0.1 eV lower (3% of a mean formation energy) in 6 of them, by at most 0.8 eV. The larger ones among them had had about 50 to 65 starts on PET-MAD, where later ones have 112."], "first_starts_that_became_something_else_on_PET-MAD": {"H* + I*": 21}, "adsorption_energy_eV": {"reaction": "HI(g) → HI*", "rev-vdW-DF2": -0.33, "r²SCAN+rVV10": -0.31, "optB88-vdW": -0.36, "RPBE": 0.01, "range": "0.37 eV, 147% of their mean size (0.05 eV without RPBE)", "signs": "too near zero to tell"}, "desorption": {"about": "Whole, by detailed balance with an ideal gas, assuming that every collision sticks with no barrier, on 15 sites a nm². It may react sooner. The adsorbate's atoms vibrate harmonically on a rigid slab, with imaginary modes and those under 50 cm⁻¹ raised to that, which understates the entropy of what is loosely bound.", "°C": [200, 300, 400], "rev-vdW-DF2_zero_point_change_on_adsorbing_eV": 0.03, "free_energy_of_adsorption_at_10_Pa_eV": {"rev-vdW-DF2": [0.72, 0.93, 1.13], "r²SCAN+rVV10": [0.74, 0.95, 1.15], "optB88-vdW": [0.68, 0.89, 1.1]}, "log10_rate_constant_per_s": {"rev-vdW-DF2": [11.5, 11.9, 12.2], "r²SCAN+rVV10": [11.7, 12.1, 12.4], "optB88-vdW": [11.1, 11.6, 12.0], "range": [0.6, 0.5, 0.4]}, "unbound_at_this_structure_or_too_weakly_bound_for_a_rate_in": ["RPBE"]}, "in_rev-vdW-DF2": {"bonded": "no bond to the slab", "bonds_to_the_slab_Å": "none, and the nearest contact is 3.65 Å", "own_bonds_Å": {"I1–H2": 1.65}, "bader_charge_e": -0.07, "bader_charges_e": {"I1": 0.01, "H2": -0.08}, "work_function_eV": {"clean": 4.01, "with_it": 3.9}, "largest_move_of_a_slab_atom_Å": 0.01, "wavenumbers_cm-1": "10 12 36 224 247 2041", "structure_Å": "I1 0.00 0.00 2.95; H2 0.47 0.01 4.53"}, "doubts": ["Some of these results are doubtful; see the notes after them."], "notes_on_the_results": {"doubts": ["In DFT 2 of its 5 starts didn't stay whole, and the lowest of those became H* + I*, so this minimum may be a high and short-lived one, whose energy is no guide to how strongly the face binds it."]}, "run_times": ["a search for a fragment's poses with the learned potential PET-MAD (86 atoms): 101 s on 16 vCPUs (AMD EPYC).", "relaxations with a learned potential, and not DFT (86 atoms): 4 s on one shared H100.", "rev-vdW-DF2 relaxation of a slab, 6 runs (84 to 86 atoms): 35 to 207 s each on 16 vCPUs (AMD EPYC, Intel Xeon).", "rev-vdW-DF2 single point on a slab, with a search for lower electronic states, 3 runs (84 to 86 atoms): 18 to 240 s each on 16 vCPUs (AMD EPYC).", "r²SCAN+rVV10 single point on a slab, with a search for lower electronic states, 2 runs (84 to 86 atoms): 126 to 174 s each on 16 vCPUs (AMD EPYC, Intel Xeon).", "optB88-vdW single point on a slab, with a search for lower electronic states, 2 runs (84 to 86 atoms): 29 to 156 s each on 16 vCPUs (AMD EPYC, Intel Xeon).", "RPBE single point on a slab, with a search for lower electronic states, 2 runs (84 to 86 atoms): 28 to 72 s each on 16 vCPUs (AMD EPYC).", "rev-vdW-DF2 force constants of an adsorbate by finite differences in the DFT code (86 atoms): 403 s on 16 vCPUs (Intel Xeon)."]}